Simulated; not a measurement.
{"film": "amorphous In–Zn oxide (In:Zn = 2:1)", "defect": "one H in an oxygen vacancy", "series": "Single H atoms in oxygen vacancies in amorphous In–Zn oxide (In:Zn = 2:1), from site to site", "method": "Plane-wave PAW DFT in our DFT code, at the one k-point (¼, ¼, ¼) and at the film's own fixed lattice. r²SCAN found the structures, with the middle of a smooth cutoff at 330 eV in the searches and then at 540 eV. HSE06, DD-PBE0 and HISS are single points at those structures, at 510 eV. DD-PBE0 has 1/ε∞ = 0.246 of exact exchange, by the film's calculated ε∞, and HISS is a double range-separated hybrid. An even number of electrons was relaxed without spin, and then tested for a lower magnetic state in r²SCAN, but in the hybrids only at saddles with a narrow gap. \"HSE06, relaxed\" is no single point, but has each structure converged again in HSE06. At each charge DFT relaxed starting structures about the site, and for a full shell that stayed there a learned potential proposed more. The lowest form at the site was taken, which needn't be the lowest in the cell. Where hops were searched, it then settled, step by step, into any lower minimum that it reaches with its electrons kept, either over less than 0.2 eV or, if that minimum is no hop away, by a way no higher than its lowest hop. Values are for the settled form unless they say otherwise. Only forms with the H on metal were searched, and a hydroxyl beside trapped electrons may lie lower. Further electrons count as the defect's if a metal within 4.2 Å of the H has a good share of them, so their trap may be a new bond beside it. Some starts at −1 moved metals or an O by 1 to 3 Å to make room for one, and how fast such a form arises is unknown. The learned potential followed up only the first round of those starts, and only where that gave a new or lower form. A formation energy has the Fermi level at the conduction edge, counts O from ½O₂ and H from ½H₂ at rest, and has Kumagai and Oba's correction for a charge's images. A level (q/q′) is the Fermi level at which those charges tie. Levels are counted from the same method's conduction edge in the perfect cell, with its atoms at rest, so a negative one is in the gap and a positive one in the band. That edge is at Γ, from a 2×2×2 mesh. Electrons that spread over more than a quarter of the atoms are the band's, and give no value. Atoms' shares and charges, lengths and harmonic wavenumbers are r²SCAN's. A free energy adds the ideal gas and three modes for each atom that comes or goes, and no other change in the film's vibrations or edges. To see whether the glass itself had relaxed, each full shell's form was undone, with any missing O put back in the best of up to 25 holes. A form one hop away wasn't, and may include such a gain. It's the end of one of the lowest few hops, and others may end lower. In, Ga and Zn count as bonded to O within 2.65, 2.35 and 2.5 Å, and to H within 2.45, 2.2 and 2.25. A bond to O is broken or made if it passes that by 0.15 Å on both sides. Coordinates are in Å from the O, the vacant site, the H or the middle of two H.", "film's_making": "The film is modelled by 8 cubic, periodic and stoichiometric cells of 168 atoms, with no surface and no hydrogen of their own. A learned potential cooled each from a melt, at 30 K/ps from 1,900 to 700 K, at no pressure. Most compositions were cooled more slowly, but those like this one then tend to crystallise. r²SCAN relaxed the cells to zero pressure, though a cube keeps a shear stress of about 1 GPa, and aged them: it put a vacancy (neutral, and +2) or a proton at each O, or a hydride beside each metal atom, relaxed, undid that and relaxed again, and kept any form that was over 0.04 eV lower with no O–O or metal–metal bond. A wider search can still find lower ones. A sputtered or ALD film isn't made so, and its structure may differ.", "known_errors": "At 34 sites r²SCAN's search was repeated with twice the effort and another seed. Of their 60 forms, 49 kept their energy within 0.05 eV. Seven came out lower, by up to 0.4 eV (about 30% of r²SCAN's gap), and four higher, by up to 0.75. Forms in five compositions were relaxed again in cells eight times as large, in r²SCAN at the lower cutoff and with no new search. Some bare vacancies then gave their electrons to the band, and fell by 0.4 to 1.5 eV (30% of r²SCAN's gap or more), so the small cell can hold forms that a film wouldn't. They were all three neutral ones whose filled level lay within 0.3 eV of the conduction edge, three of 13 from there to 0.7, and seven of nine at +1 within 0.6, but none of 13 deeper forms. With electrons kept at the defect, 39 levels moved by 0.05 eV (root mean square; 4% of that gap), and 81 formation energies by 0.06, but 20 others, in which more than five atoms move over 0.5 Å, by 0.18 (15%). At the same structures, 16 r²SCAN levels differed in VASP by 0.04 eV, and 40 formation energies by 0.07 (root mean squares; 3 and 5% of the gap). From each method's conduction edge, 29 levels lay on average 0.57 eV higher in r²SCAN than in the RPA with G₀W₀'s edge, and 0.40 higher in HSE06 (19 and 14% of G₀W₀'s gap). DD-PBE0's and HISS's differed from the RPA's by 2 and 5% of it (root mean squares), though their gaps are 17% wider. Those tests were made before starts that rearrange the film were added at −1. With about twice the starts, that form's energy then stayed within 0.05 eV at 11 of 16 sites, fell at two, by up to 0.7 eV (about half of r²SCAN's gap), and rose at three, by up to 0.5. In cells eight times as large, 20 forms with two electrons trapped beside one H were relaxed again too. Five of the nine whose filled level lay over r²SCAN's conduction edge or within 0.3 eV of it gave them to the band, but none of 11 deeper ones. With their electrons kept, their levels moved by 0.05 eV (root mean square; 3% of r²SCAN's gap). ", "lab_check": "We found no measured thermodynamic level or formation energy of this defect in an amorphous film, so those and their trends with composition are unchecked. In crystalline ZnO, r²SCAN makes H on an O site a shallow donor, as is observed. Five of hydrogen's harmonic wavenumbers in crystalline ZnO and In₂O₃ were 5.3% from measured ones in r²SCAN (root mean square, with the stretches' anharmonicity taken out), which just misses our bar of 5%. This defect's two were 8% low and 5% high. HSE06's gap of amorphous InGaZnO₄ is 21% under measured ones, and DD-PBE0's and HISS's are 8 to 9% over.", "cell": {"atoms": "In48 Zn24 O96", "side_Å": 13.05, "film's_density_g/cm³": 6.48}, "site": "cell 1, site 102 (In3), an O that was chosen at random, apart from its cell's others", "that_O_in_the_perfect_film": {"its_metals_(and_how_many_O_each_has)": "In at 2.06 Å (5 O), In at 2.07 Å (5 O), In at 2.11 Å (6 O)", "Bader_charge_e": -1.28, "electron's_potential_energy_over_the_mean_at_O_eV": 0.54, "atoms_within_3.5_Å_xyz": "O 0.00 0.00 0.00; In 0.15 0.44 -2.00; In -1.92 -0.79 0.08; In 0.08 0.81 1.95; O -1.88 -0.58 -2.05; O 1.63 1.99 -1.52; O -2.01 -0.04 2.26; O 1.55 -0.66 2.52; O -0.82 2.67 1.22; O 2.93 -0.76 -0.78; O 2.15 1.84 1.58; O -1.77 -2.54 1.05; O -3.25 0.86 -0.12"}, "cell's_gap_eV": {"r²SCAN": 0.94, "HSE06": 1.98, "DD-PBE0": 2.62, "HISS": 2.84, "HSE06, relaxed": 2.05}, "calculated_static_permittivity_in_the_correction": 14.2, "charges": [{"charge": "+1", "starting_structures": "28", "hydrogen_is": "H on metal", "hydrogen": [{"nearest_O_Å": 2.764, "its_metals": "In at 1.81 Å (4 O), In at 2.12 Å (4 O)", "Bader_charge_e": -0.41}], "from_the_chosen_site_Å": 0.14, "film's_change": {"furthest_move": "In by 1.46 Å", "move_over_0.5_Å": "1 In, 2 O and 1 Zn", "bonds_broken": "3 In–O and 3 Zn–O", "bonds_made": "3 In–O and 3 Zn–O"}, "atoms_within_3.5_Å_xyz": "H 0.00 0.00 0.00; In 0.01 0.25 -1.79; In -0.25 0.55 2.03; O 1.37 -0.73 2.29; O -0.86 2.38 1.15; O 1.64 1.84 -1.44; O -2.00 -0.73 -1.95; O 2.94 -0.87 -0.79; O -2.16 -0.23 2.44; O -2.08 -2.59 0.81; O -1.12 1.91 -2.63; In 1.48 3.10 0.42", "H's_wavenumbers_cm⁻¹": [1489, 624, 594], "formation_energy_eV": {"r²SCAN": 2.28, "HSE06": 2.38, "DD-PBE0": 2.66, "HISS": 3.14, "HSE06, relaxed": 2.43}, "of_which_the_images'_correction_in_r²SCAN_eV": 0.08, "to_add_for_a_free_energy_eV": {"for its H, against 0.05 bar of H₂": {"100 °C": 0.28}, "note": "Those two gases can't be in equilibrium together. In H₂, water sets a far lower potential for O, which wasn't calculated."}}, {"charge": "0", "starting_structures": "8, of which 6 gave electrons to the conduction band", "hydrogen_is": "H on metal", "hydrogen": [{"nearest_O_Å": 2.803, "its_metals": "In at 1.90 Å (3 O), In at 2.00 Å (5 O)", "Bader_charge_e": -0.42}], "trapped_electrons": {"of_the_highest_filled_level": "In with 3 O has 18% (and gains 0.43 e), In with 3 O has 14% (and gains 0.42 e)", "closest_of_those_metals": "In–In at 3.08 Å, against 3.18 in the perfect film"}, "from_the_chosen_site_Å": 0.28, "film's_change": {"furthest_move": "O by 1.68 Å", "move_over_0.5_Å": "2 O and 2 Zn", "bonds_broken": "2 In–O and 3 Zn–O", "bonds_made": "4 Zn–O"}, "trapped_electrons'_Kohn–Sham_level_eV": {"r²SCAN": -0.21, "HSE06": -0.74, "DD-PBE0": -1.37, "HISS": -1.31, "HSE06, relaxed": -0.78}, "formation_energy_eV": {"r²SCAN": 5.28, "HSE06": 5.27, "DD-PBE0": 5.27, "HISS": 5.75, "HSE06, relaxed": 5.28}}, {"charge": "−1", "starting_structures": "66, of which 50 gave electrons to the conduction band", "hydrogen_is": "H on metal", "hydrogen": [{"nearest_O_Å": 2.673, "its_metals": "In at 1.92 Å (4 O), In at 2.02 Å (4 O)", "Bader_charge_e": -0.47}], "trapped_electrons": {"of_the_highest_filled_level": "In with 3 O has 32% (and gains 0.99 e), In with 5 O has 5% (and gains 0.10 e)", "closest_of_those_metals": "In–In at 3.42 Å, against 5.08 in the perfect film"}, "from_the_chosen_site_Å": 0.55, "film's_change": {"furthest_move": "In by 2.02 Å", "move_over_0.5_Å": "2 In, 6 O and 2 Zn", "bonds_broken": "7 In–O and 3 Zn–O", "bonds_made": "6 In–O and 3 Zn–O"}, "atoms_within_3.5_Å_xyz": "H 0.00 0.00 0.00; In 0.17 0.03 -1.92; In -0.43 0.30 1.95; In -0.40 -2.55 -0.28; O -1.28 2.03 1.18; O 1.64 1.58 -1.53; O -1.61 -1.33 -1.84; O 1.34 -0.85 2.44; O 2.83 -1.12 -0.88; O -1.28 1.45 -2.60; In 1.57 2.84 0.32; O 2.59 1.47 1.46; O -2.20 -0.72 2.41", "H's_wavenumbers_cm⁻¹": [1244, 660, 629], "trapped_electrons'_Kohn–Sham_level_eV": {"r²SCAN": -0.1, "HSE06": -0.61, "DD-PBE0": -1.23, "HISS": -1.1}, "formation_energy_eV": {"r²SCAN": 5.1, "HSE06": 4.85, "DD-PBE0": 4.56, "HISS": 4.99}, "of_which_the_images'_correction_in_r²SCAN_eV": 0.08, "to_add_for_a_free_energy_eV": {"note": "Those two gases can't be in equilibrium together. In H₂, water sets a far lower potential for O, which wasn't calculated."}}], "level_(+1/−1)_from_the_conduction_edge_eV": {"r²SCAN": 1.41, "HSE06": 1.23, "DD-PBE0": 0.95, "HISS": 0.93}, "stable_charge_at_the_conduction_edge,_before_any_hop": {"r²SCAN": "+1", "HSE06": "+1", "DD-PBE0": "+1", "HISS": "+1"}, "those_methods_agree_on_it": true, "formation_energy_of_this_site's_vacancy_with_no_H,_before_any_settling_elsewhere,_by_charge_eV": {"+2": {"r²SCAN": 2.08, "HSE06": 2.38, "DD-PBE0": 2.96, "HISS": 3.6, "HSE06, relaxed": 2.5}, "0": {"r²SCAN": 3.29, "HSE06": 3.08, "DD-PBE0": 3.1, "HISS": 3.52, "HSE06, relaxed": 3.07}}, "energy_of_filling_it_from_H₂,_for_each_H,_with_electrons_at_the_conduction_edge_eV": {"from charge 0 to +1": {"r²SCAN": -1.01, "HSE06": -0.7, "DD-PBE0": -0.44, "HISS": -0.38, "HSE06, relaxed": -0.64}, "from charge +2 to +1": {"r²SCAN": 0.2, "HSE06": 0.0, "DD-PBE0": -0.3, "HISS": -0.47, "HSE06, relaxed": -0.07}}, "notes": ["At charge +1, the film doesn't go back once the defect is undone, but in r²SCAN stays 0.79 eV over where it began.", "At charge 0, in r²SCAN, the highest filled level lies over the conduction edge or within 0.6 eV of it, so in a larger cell the band may take its electrons.", "At charge −1, in r²SCAN, the highest filled level lies over the conduction edge or within 0.3 eV of it, so in a larger cell the band may take its electrons.", "At charge −1, relaxing in HSE06 led to another structure, with a move of 0.6 Å, so that has no value.", "At charge −1, the film doesn't go back once the defect is undone, but in r²SCAN stays 0.14 eV over where it began."], "note_on_the_runs": "A run of rough relaxations has up to four, with the time of all and the steps of the longest.", "run_times": ["rough r²SCAN relaxations of a search, in our DFT code, 42 runs (168 atoms): 58 to 2,334 s each on 4 vCPUs (AMD EPYC, Intel Xeon).", "relaxations with a learned potential, and not DFT, 2 runs (168 atoms): 6 to 9 s each on one shared H100.", "rough r²SCAN relaxations of a search, in our DFT code, 8 runs (168 atoms): 60 to 561 s each on 8 vCPUs (AMD EPYC).", "r²SCAN relaxation and single point, in our DFT code, 6 runs (168 atoms): 148 to 602 s each on 8 vCPUs (AMD EPYC, Intel Xeon).", "single points in HSE06, DD-PBE0, HISS, with the search for lower states, in our DFT code, 2 runs (168 atoms): 37 to 57 s each on one H200.", "HSE06 relaxation and single point, in our DFT code, 2 runs (168 atoms): 21 to 25 s each on one H200.", "r²SCAN force constants by finite differences, in our DFT code, 3 runs (168 atoms): 148 to 251 s each on 8 vCPUs (AMD EPYC, Intel Xeon).", "single points in HSE06, DD-PBE0, HISS, with the search for lower states, in our DFT code, 2 runs (168 atoms): 41 to 187 s each on one H100.", "HSE06 relaxation and single point, in our DFT code, 2 runs (168 atoms): 27 to 63 s each on one H100.", "the molecule O₂ in each method, in our DFT code (2 atoms): 246 s on 8 vCPUs (AMD EPYC).", "the molecule H₂ in each method, in our DFT code (2 atoms): 141 s on 8 vCPUs (AMD EPYC).", "single points in r²SCAN, HSE06, DD-PBE0, HISS, with the search for lower states, in our DFT code (168 atoms): 126 s on one H200.", "single points in HSE06, with the search for lower states, in our DFT code (168 atoms): 40 s on one H200."]}